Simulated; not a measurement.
{"formula": "CaLaBi6", "space_group": "P4/mmm", "property": "relaxed structure and formation energy", "method": {"name": "r²SCAN+rVV10", "program": "our DFT code"}, "notes": ["A learned potential took the relaxation's first steps, and DFT finished it. No distortion of lower symmetry was looked for, except any that an order of spins or orbitals brings, so the crystal may be unstable against one.", "The values with spin–orbit coupling rest on a further run, with no atom moved. All the others leave it out. In our tests on six compounds, our DFT code and VASP differed by 0.01 eV per atom on average in the coupling's effect on the formation energy.", "The hull is built from a list of measured and predicted phases of these elements, in the same method. Most of those were relaxed by a learned potential and then loosely by DFT, which in a few left the potential's cell as it was.", "Without spin–orbit coupling, which lowers free atoms of Tl, Pb, Bi and Po, the cohesive energy is too high.", "The states at the Fermi level are averaged over about 0.1 eV.", "A label such as Bi1 counts that element's sites, in the structure's order.", "The formation energy is relative to fcc Ca, double hcp La and rhombohedral Bi.", "Our list of phases has no other structure of this formula, so none was compared."], "values": {"formation_energy_eV_per_atom": -0.534, "energy_above_hull_meV_per_atom": 39, "cohesive_energy_eV_per_atom": 3.25, "band_gap_eV": 0.0, "states_at_fermi_level_per_eV_per_atom": 0.48, "unenhanced_sommerfeld_coefficient_mJ_per_K2_per_mol_of_atoms": 1.13, "density_g_per_cm3": 9.75, "volume_Å3_per_atom": 30.5, "magnetic_order": "none", "formation_energy_with_spin_orbit_eV_per_atom": -0.521, "band_gap_with_spin_orbit_eV": 0.0, "states_at_fermi_level_with_spin_orbit_per_eV_per_atom": 0.6, "dimensions_of_bonding": 3, "is_polar": false, "nearest_neighbours_Å": {"Bi–Bi": 3.49, "Ca–Bi": 3.49, "La–Bi": 3.49}, "neighbours": {"Ca": "12 Bi at 3.49 Å [cuboctahedron]", "La": "12 Bi (4 at 3.49 and 8 at 3.55 Å) [cuboctahedron]", "Bi1": "4 Ca at 3.49 Å and 8 Bi at 3.49 Å [cuboctahedron]", "Bi2": "4 La at 3.49 Å and 8 Bi at 3.55 Å [cuboctahedron]", "Bi3": "8 Bi (6 at 3.49 and 2 at 3.55 Å), 2 Ca at 3.49 Å and 2 La at 3.55 Å"}, "lowest_mixture_of_other_formulas": [{"formula": "CaBi2", "space_group": "Cmcm", "share_of_atoms": 0.375, "formation_energy_eV_per_atom": -0.641, "structure_is_from": "the Materials Project"}, {"formula": "LaBi2", "space_group": "C2/m", "share_of_atoms": 0.375, "formation_energy_eV_per_atom": -0.887, "structure_is_from": "our own calculations"}, {"formula": "Bi", "share_of_atoms": 0.25}], "energy_above_that_mixture_meV_per_atom": 39}, "structure": {"cell": {"a": 4.929, "c": 10.043}, "sites": [["Ca", "1a", 0, 0, 0], ["La", "1b", 0, 0, 0.5], ["Bi", "1c", 0.5, 0.5, 0], ["Bi", "1d", 0.5, 0.5, 0.5], ["Bi", "4i", 0, 0.5, 0.2458]], "relaxed_in": "r²SCAN+rVV10", "before_relaxation": {"source": "a calculated one from the Alexandria database", "space_group": "P4/mmm", "cell": {"a": 4.905, "c": 10.46}, "sites": [["Ca", "1a", 0, 0, 0], ["La", "1b", 0, 0, 0.5], ["Bi", "1c", 0.5, 0.5, 0], ["Bi", "1d", 0.5, 0.5, 0.5], ["Bi", "4i", 0, 0.5, 0.2471]]}}, "notes_on_the_results": {"notes": ["The relaxed crystal is itself among the listed phases, one from Alexandria.", "No moments survive from a start with parallel spins."], "on_the_method": {"known_error": "On compounds with a large volume per atom in our tests, it missed measured formation enthalpies by 0.06 eV per atom and volumes by 1.7% on average. Its competing phases and elements may have used any of our builds. Put on one zero, their energies agreed within 0.13 meV per atom in nine of ten, but about one magnetic run in fifty ended in another state."}}, "run_times": {"relaxation_and_ground_state": ["The learned potential PET-MAD, first guess at the structure, which DFT may not use (8 atoms): 10 s on 4 vCPUs (AMD EPYC).", "Our DFT code, r²SCAN+rVV10 single point, 4 runs (8 atoms): from 12 s (128 k-points, light settings) to 18 s (384 k-points) on 4 vCPUs (AMD EPYC), summing to 59 s.", "Our DFT code, r²SCAN+rVV10 relaxation, 3 runs (8 atoms): from 7 s (192 k-points, 2 steps) to 13 s (384 k-points, 6 steps) on 16 vCPUs (AMD EPYC), summing to 33 s.", "Our DFT code, r²SCAN+rVV10 single point with band energies (8 atoms, 192 k-points, bands at 121 k-points): 8 s on 16 vCPUs (AMD EPYC).", "Our DFT code, r²SCAN+rVV10 single point with density of states (8 atoms, 72 k-points, 576-point k-mesh for the density of states): 18 s on 4 vCPUs (AMD EPYC).", "Our DFT code, r²SCAN+rVV10+SOC single point with density of states (8 atoms, 72 k-points, 576-point k-mesh for the density of states): 21 s on 16 vCPUs (AMD EPYC).", "Together these used 22 vCPU-minutes."]}}